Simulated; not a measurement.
{"formula": "AgVICl6", "space_group": "P1", "property": "band gap", "method": {"name": "HSE06, without phonons or spin–orbit coupling, but for the values that name the coupling", "program": "dft", "known_error": "In our tests on 44 magnetic insulators of 3d metals, HSE06 missed the measured gap, mostly an edge of absorption, by 0.7 eV on average, and was usually too wide."}, "notes": ["The least direct gap is taken within one spin.", "HSE06 can hold up moments and open a false gap in a compound that is really a metal, as many with one d electron or a mixed valence are.", "That is with the moments along c, and is only an estimate, since a magnet's band edges may be other states in the two methods.", "Coordinates of k are in the reciprocal axes of the conventional cell.", "The remaining notes are on the crystal's structure and ground state.", "r²SCAN+rVV10 can choose the wrong magnetic order, or give one to a crystal that really has none."], "caution": "The crystal's structure or ground state is in some doubt; see the notes after the results.", "values": {"band_gap_eV": 1.86, "gap_type": "indirect", "valence_top_at": "zone-boundary point k = (0, 0.5, 0.5)", "conduction_bottom_at": "zone-boundary point k = (0.5, 0.5, 0)", "least_direct_gap_eV": 1.96, "least_direct_gap_at": "zone-boundary point k = (0.5, 0.5, 0)", "band_gap_with_spin_orbit_eV": 1.83}, "structure": {"cell": {"a": 7.361, "b": 6.071, "c": 6.383, "alpha": 60.57, "beta": 77.38, "gamma": 82.44}, "sites": [["Ag", "1a", 0, 0, 0], ["V", "1a", 0.7173, -0.0547, 0.6195], ["I", "1a", 0.2787, 0.3435, 0.8815], ["Cl", "1a", 0.1433, 0.5488, 0.1388], ["Cl", "1a", 0.0198, -0.1225, 0.5101], ["Cl", "1a", 0.4103, 0.1185, 0.6072], ["Cl", "1a", 0.6611, 0.6153, 0.964], ["Cl", "1a", 0.6653, -0.0837, 0.3002], ["Cl", "1a", 0.789, 0.2659, 0.6586]], "relaxed_in": "r²SCAN+rVV10", "starting_structure": "a calculated one from the Alexandria database"}, "ground_state": {"method": "r²SCAN+rVV10", "program": "dft", "energy_above_hull_meV_per_atom": 39, "band_gap_eV": 0.66, "band_gap_with_spin_orbit_eV": 0.63, "magnetic_order": "ferromagnetic", "kind_of_order_is_decided_in_this_method": false}, "notes_on_the_results": {"notes": ["Both edges belong to the majority spin.", "The gap with spin–orbit coupling is HSE06's, less the 0.03 eV that the coupling takes from the gap in r²SCAN+rVV10 on this structure.", "The remaining notes are on the crystal's structure and ground state.", "The crystal's relaxation moved far from the starting structure.", "The crystal's strongest bonds, judged by their lengths, formed layers before its relaxation, and now form a three-dimensional network.", "The magnetic order is undecided, since the lowest states are too close to rank with confidence.", "The gap depends on the order: in r²SCAN+rVV10 and on the same k-points, another state, with opposed spins and no net moment, has a gap that is 0.07 eV wider."]}, "run_times": {"this_property": ["HSE06 single point with band energies (9 atoms, 32 k-points, bands at 1 k-point, spin-polarised): 45 s on 16 vCPUs (Intel Xeon)."]}}